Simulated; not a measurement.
{"formula": "MnTiF6", "space_group": "Fm-3m", "property": "magnetic ground state among collinear orders", "method": {"name": "r²SCAN+U (U = 1.7 eV on Mn and 1.4 eV on Ti)", "program": "dft", "known_error": "On oxides and halides with a U in our tests, it told rightly whether a magnet has a net moment or is an antiferromagnet in 158 of 184, missed measured ordered moments by 0.3 μB on average, and gave an order to 10 of 11 that really have none. Its competing phases and elements may have used one too. Put on one zero, their energies agreed within 0.13 meV per atom in nine of ten, but about one magnetic run in fifty ended in another state."}, "notes": ["The moments are spins alone, and a site's is that within a sphere whose radius is about 0.4 of its atom's shortest bond.", "In our tests on five chlorides and bromides, the gap in r²SCAN with a U was up to 1.5 eV too narrow. We have tested no fluoride, whose gap may be several eV too narrow."], "caution": "Some of these results are doubtful; see the notes after them.", "structure": {"cell": {"a": 7.951}, "sites": [["Mn", "4a", 0, 0, 0], ["Ti", "4b", 0.5, 0.5, 0.5], ["F", "24e", 0.2643, 0, 0]], "relaxed_in": "r²SCAN+U (U = 1.7 eV on Mn and 1.4 eV on Ti)", "starting_structure": "a calculated one from the Alexandria database"}, "values": {"magnetic_order": "antiferromagnetic", "kind_of_order_is_decided_in_this_method": true, "net_moment_μB_per_formula_unit": 0.0, "site_moments_μB": {"Mn": [4.26, -4.26]}, "list_of_orders": [{"order": "the ground state's order (spins opposed in half of the Mn–Mn pairs at 5.62 Å)", "energy_meV_per_magnetic_atom": -1.7}, {"order": "spins opposed in 2/3 of the Mn–Mn pairs at 5.62 Å", "energy_meV_per_magnetic_atom": -0.3}, {"order": "parallel spins", "energy_meV_per_magnetic_atom": 0}]}, "ground_state": {"method": "r²SCAN+U", "program": "dft", "energy_above_hull_meV_per_atom": 5}, "notes_on_the_results": {"notes": ["By their coarse meshes of k-points, the list's energies can be several meV off.", "The crystal lies 5 meV per atom above another structure of this formula, one from our own calculations in space group R-3.", "Spins are opposed in half of the Mn–Mn pairs at 5.62 Å and in all at 7.95 Å. The spins form alternating (111) layers, 4.6 Å apart.", "This is the lowest state found from three collinear starts. The list's distances and energies, per Mn, are from rougher runs with fewer k-points, on the structure relaxed from parallel spins. With the full k-points, and relaxed only where that promised a gain, this state lies 1.7 meV per Mn below parallel spins. Relaxing this order promised next to no gain, so its structure is the one to which the parallel start relaxed."]}}